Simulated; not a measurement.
{"formula": "Tl3La2AcTe6", "space_group": "C2/m", "property": "refractive index and optical absorption", "method": {"name": "r²SCAN+rVV10 by independent particles, moved to HSE06's gap, without excitons, local fields, phonons or spin–orbit coupling", "program": "dft", "known_error": "In our tests on 54 crystals with direct gaps over 1.2 eV, it missed the refractive index measured below the gap by 3% on average, while Abbe numbers were about a quarter too high, and absorption near the edge was often only half the measured."}, "notes": ["If p, d or f levels of Tl and Te form a band edge, spin–orbit coupling mixes them, which can brighten a weak or forbidden transition, though not one that parity forbids. r²SCAN+rVV10 misplaces the f levels of La, so the transitions from or to them are unreliable.", "The onsets share the error of HSE06's gap. In our tests on 150 semiconductors to which it gave 1 to 4 eV, HSE06 missed the measured gap by 0.3 eV on average, and was up to about 1 eV too narrow in ionic ones.", "Coordinates of k are in the reciprocal axes of the conventional cell.", "The remaining notes are on the crystal's structure and ground state.", "The gap in r²SCAN+rVV10 is typically 20 to 30% too narrow, by our tests."], "caution": "Some of these results are doubtful; see the notes after them.", "structure": {"cell": {"a": 8.113, "b": 14.047, "c": 8.474, "beta": 108.6}, "sites": [["Tl", "2a", 0, 0, 0], ["Tl", "4g", 0, 0.3353, 0], ["La", "4h", 0, 0.167, 0.5], ["Ac", "2d", 0, 0.5, 0.5], ["Te", "4i", 0.2343, 0, 0.7264], ["Te", "8j", 0.2467, 0.3296, 0.7286]], "relaxed_in": "r²SCAN+rVV10", "starting_structure": "a calculated one from the Alexandria database"}, "values": {"refractive_index_at_long_wavelengths": 2.82, "electronic_permittivity": 7.93, "refractive_index_at_589_nm": 3.16, "refractive_index_at_589_nm_by_polarisation": {"perpendicular to the ab plane": 3.15, "along a": 3.17, "along b": 3.17}, "birefringence_at_long_wavelengths": 0.005, "birefringence_at_589_nm": 0.024, "abbe_number": null, "onset_of_direct_absorption_at_1_per_μm_eV": 2.62, "onset_above_band_gap_eV": 1.17, "onset_of_direct_absorption_at_10_per_μm_eV": 3.14, "direct_absorption_at_589_nm_per_μm": 0, "efficiency_of_an_ideal_solar_cell_0.5_μm_thick_by_direct_absorption_percent": 5.0}, "ground_state": {"method": "r²SCAN+rVV10", "program": "dft", "energy_above_hull_meV_per_atom": 10, "magnetic_order": "none"}, "notes_on_the_results": {"notes": ["Every transition is moved up by 0.43 eV, which makes the least direct gap 2.28 eV, as in HSE06. The band gap in HSE06 is 1.45 eV, and without phonons nothing is absorbed between the two.", "The transition across r²SCAN+rVV10's least direct gap, at the zone-boundary point k = (0, 0, 0.5), is forbidden or nearly so: its Kane energy 2|p|²/m is under 0.01 eV. The first transition at that point whose mean Kane energy is 1 eV or more lies 1.20 eV higher.", "Direct absorption that is under 1 per μm, but can still matter in a thick piece, begins at the least direct gap of 2.28 eV.", "The polarisations' onsets lie close together: their spread, from where one reaches 1 per μm to where all do, is 0.07 eV.", "Up to 9 eV, the mean ε₂, smoothed by 0.1 eV, has a peak of 18 at 4.7 eV.", "The mean index rises by 0.3930 from 656 to 486 nm, for an Abbe number of 5.5, which doesn't count, since the crystal absorbs at or near those wavelengths.", "Sunlight (AM1.5G) offers 30.9 mA/cm² above the band gap of 1.45 eV, of which a film 500 nm thick on a mirror, with no reflection at its front, absorbs 4.9 by direct transitions. With only the radiative loss of a perfect absorber with that gap, a film's efficiency would be 5.0%. With so indirect a gap a real film also absorbs with a phonon's help, as silicon does, and could be far more efficient.", "Spin–orbit coupling, which is left out, narrows the least direct gap by 0.30 eV, and may move the onsets by as much. The absorption at 589 nm could then be much stronger."]}, "run_times": {"this_property": ["HSE06 single point with band energies (12 atoms, 3×3×3 k-mesh, bands at 7 k-points): 21 s on 32 vCPUs (AMD EPYC).", "r²SCAN+rVV10 single point with independent-particle optics, 2 runs (12 atoms, 36 k-points): 2.1 min (1 k-point for the optics, 62 empty bands) and 46 min (113 empty bands, k·p interpolation between the k-points) on 4 vCPUs (Intel Xeon).", "Together these used 3.4 vCPU-hours."]}}